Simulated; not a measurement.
{"formula": "Mg2GaTaN4", "space_group": "Pmn2_1", "property": "Bader charges", "method": {"name": "r²SCAN, with Bader's analysis of the density", "program": "our DFT code", "known_error": "In our tests on over 100 crystals, our DFT code's and VASP's mean charges of an element differed by 0.01 e in the median, and by about 0.3 e at most, in perchlorates, where our DFT code's match a calculation with all the electrons."}, "notes": ["A Bader charge is not an oxidation state: in a salt it's usually smaller, and in an alloy it also counts how the atoms share the space.", "Our own script averages the atoms' charges, and gives any maximum of the density on a bond between two like atoms of a non-metal or metalloid to those atoms.", "The values leave out spin–orbit coupling.", "The remaining notes are on the crystal's structure and ground state.", "The gap in r²SCAN is typically 20 to 30% too narrow, by our tests."], "values": {"mean_charges_e": {"Mg": 1.7, "Ga": 1.65, "Ta": 2.49, "N": -1.89}, "mean_basin_volumes_Å3": {"Mg": 5.2, "Ga": 9.6, "Ta": 11.8, "N": 17.3}}, "structure": {"cell": {"a": 6.621, "b": 5.839, "c": 5.23}, "sites": [["Mg", "4b", 0.2497, 0.1668, 0], ["Ga", "2a", 0, 0.3329, 0.4935], ["Ta", "2a", 0, 0.6603, 0.9943], ["N", "2a", 0, 0.3493, 0.1199], ["N", "2a", 0, 0.6479, 0.6251], ["N", "4b", 0.2484, 0.8201, 0.096]], "relaxed_in": "r²SCAN", "starting_structure": "a calculated one from the Alexandria database"}, "ground_state": {"method": "r²SCAN", "program": "our DFT code", "energy_above_hull_meV_per_atom": 62, "magnetic_order": "none"}, "run_times": {"this_property": ["Our DFT code, r²SCAN single point with Bader charges (16 atoms, 200 k-points): 33 s on 4 vCPUs (AMD EPYC)."]}}